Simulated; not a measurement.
{"formula": "Y2Pt2Zn", "space_group": "Immm", "property": "relaxed structure and formation energy", "method": {"name": "r²SCAN", "program": "our DFT code", "known_error": "On alloys and other crystals with few anions or none in our tests, it missed measured formation enthalpies by 0.05 eV per atom and volumes by 1.5% on average. Its competing phases and elements may have used any of our builds. Put on one zero, their energies agreed within 0.13 meV per atom in nine of ten, but about one magnetic run in fifty ended in another state."}, "notes": ["A learned potential took the relaxation's first steps, and DFT finished it. No distortion of lower symmetry was looked for, except any that an order of spins or orbitals brings, so the crystal may be unstable against one.", "The values with spin–orbit coupling rest on a further run, with no atom moved. All the others leave it out. In our tests on six compounds, our DFT code and VASP differed by 0.01 eV per atom on average in the coupling's effect on the formation energy.", "The hull is built from a list of measured and predicted phases of these elements, in the same method. Most of those were relaxed by a learned potential and then loosely by DFT, which in a few left the potential's cell as it was.", "In our tests the cohesive energies of 22 transition metals missed by 0.4 eV per atom on average, and a compound carries its elements' errors in proportion.", "The states at the Fermi level are averaged over about 0.1 eV.", "The formation energy is relative to hcp Y (ferromagnetic in r²SCAN, unlike the real metal; the moments lower that metal by about 40 meV per Y atom), fcc Pt and hcp Zn.", "Our list of phases has no other structure of this formula, so none was compared."], "structure": {"cell": {"a": 4.349, "b": 5.686, "c": 8.299}, "sites": [["Y", "4i", 0, 0, 0.3014], ["Pt", "4g", 0, 0.2606, 0], ["Zn", "2b", 0, 0.5, 0.5]], "relaxed_in": "r²SCAN", "before_relaxation": {"source": "a calculated one from the Alexandria database", "space_group": "Immm", "cell": {"a": 4.419, "b": 5.697, "c": 8.301}, "sites": [["Y", "4i", 0, 0, 0.3021], ["Pt", "4g", 0, 0.2604, 0], ["Zn", "2b", 0, 0.5, 0.5]]}}, "values": {"formation_energy_eV_per_atom": -1.116, "energy_above_hull_meV_per_atom": 49, "cohesive_energy_eV_per_atom": 5.33, "band_gap_eV": 0.0, "states_at_fermi_level_per_eV_per_atom": 0.56, "unenhanced_sommerfeld_coefficient_mJ_per_K2_per_mol_of_atoms": 1.31, "density_g_per_cm3": 10.25, "volume_Å3_per_atom": 20.52, "magnetic_order": "none", "formation_energy_with_spin_orbit_eV_per_atom": -1.102, "band_gap_with_spin_orbit_eV": 0.0, "states_at_fermi_level_with_spin_orbit_per_eV_per_atom": 0.56, "dimensions_of_bonding": 3, "is_polar": false, "nearest_neighbours_Å": {"Pt–Zn": 2.63, "Y–Pt": 2.91}, "neighbours": {"Y": "6 Pt (2 at 2.91 and 4 at 3.05 Å), 4 Zn (2 at 3.29 and 2 at 3.31 Å) and 5 Y (1 at 3.30 and 4 at 3.68 Å)", "Pt": "2 Zn at 2.63 Å, 2 Pt at 2.72 and 2.96 Å and 6 Y (2 at 2.91 and 4 at 3.05 Å)", "Zn": "4 Pt at 2.63 Å and 8 Y (4 at 3.29 and 4 at 3.31 Å) [distorted icosahedron]"}, "lowest_mixture_of_other_formulas": [{"formula": "YPtZn", "space_group": "Pnma", "share_of_atoms": 0.6, "formation_energy_eV_per_atom": -1.04, "structure_is_by_analogy": true}, {"formula": "YPt", "space_group": "Pnma", "share_of_atoms": 0.4, "formation_energy_eV_per_atom": -1.351, "structure_is_from": "the Materials Project"}], "energy_above_that_mixture_meV_per_atom": 49}, "notes_on_the_results": {"notes": ["No lower state came from starting with parallel or opposed spins."]}, "run_times": {"relaxation_and_ground_state": ["The learned potential PET-MAD, first guess at the structure, which DFT may not use (5 atoms): 16 s on 4 vCPUs (AMD EPYC).", "Our DFT code, r²SCAN single point, 9 runs: from 7 s (5 atoms, 360 k-points, light settings) to 25 s (10 atoms, 180 k-points, spin-polarised, light settings) on 4 vCPUs (AMD EPYC), summing to 2.1 min.", "Our DFT code, r²SCAN single point, 2 runs (10 atoms, 180 k-points, spin-polarised, light settings): 9 to 10 s each on 16 vCPUs (AMD EPYC).", "Our DFT code, r²SCAN relaxation (5 atoms, 576 k-points, 4 steps): 8 s on 16 vCPUs (AMD EPYC).", "Our DFT code, r²SCAN single point with band energies (5 atoms, 576 k-points, bands at 348 k-points): 16 s on 4 vCPUs (AMD EPYC).", "Our DFT code, r²SCAN single point with density of states (5 atoms, 256 k-points, 2,048-point k-mesh for the density of states): 13 s on 4 vCPUs (AMD EPYC).", "Our DFT code, r²SCAN+SOC single point with density of states (5 atoms, 256 k-points, 2,048-point k-mesh for the density of states): 20 s on 16 vCPUs (AMD EPYC).", "Together these used 24 vCPU-minutes."]}}